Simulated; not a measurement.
{"formula": "Rb2YAcS4", "space_group": "P2/m", "property": "refractive index and optical absorption", "method": {"name": "r²SCAN+rVV10 by independent particles, moved to HSE06's gap, without excitons, local fields, phonons or spin–orbit coupling", "program": "dft", "known_error": "In our tests on 54 crystals with direct gaps over 1.2 eV, it missed the refractive index measured below the gap by 3% on average, while Abbe numbers were about a quarter too high, and absorption near the edge was often only half the measured."}, "notes": ["The onsets share the error of HSE06's gap. In our tests on 150 semiconductors to which it gave 1 to 4 eV, HSE06 missed the measured gap by 0.3 eV on average, and was up to about 1 eV too narrow in ionic ones.", "The remaining notes are on the crystal's structure and ground state.", "The gap in r²SCAN+rVV10 is typically 20 to 30% too narrow, by our tests."], "caution": "Some of these results are doubtful; see the notes after them.", "values": {"refractive_index_at_long_wavelengths": 2.1, "electronic_permittivity": 4.41, "refractive_index_at_589_nm": 2.19, "refractive_index_at_589_nm_by_polarisation": {"perpendicular to the ab plane": 2.12, "along b": 2.22, "along a": 2.23}, "birefringence_at_long_wavelengths": 0.089, "birefringence_at_589_nm": 0.111, "abbe_number": 16, "onset_of_direct_absorption_at_1_per_μm_eV": 3.59, "onset_above_band_gap_eV": 0.18, "onset_of_direct_absorption_at_10_per_μm_eV": 3.94, "direct_absorption_at_589_nm_per_μm": 0, "efficiency_of_an_ideal_solar_cell_0.5_μm_thick_by_direct_absorption_percent": 1.0}, "structure": {"cell": {"a": 7.365, "b": 4.24, "c": 8.006, "beta": 107.71}, "sites": [["Rb", "1a", 0, 0, 0], ["Rb", "1e", 0.5, 0.5, 0], ["Y", "1f", 0, 0.5, 0.5], ["Ac", "1g", 0.5, 0, 0.5], ["S", "2m", 0.2157, 0, 0.6962], ["S", "2n", 0.2465, 0.5, 0.2966]], "relaxed_in": "r²SCAN+rVV10", "starting_structure": "a calculated one from the Alexandria database"}, "ground_state": {"method": "r²SCAN+rVV10", "program": "dft", "energy_above_hull_meV_per_atom": 26, "magnetic_order": "none"}, "notes_on_the_results": {"notes": ["Every transition is moved up by 0.61 eV, which makes the least direct gap 3.42 eV, as in HSE06. That is also its band gap, to within 0.02 eV.", "The transition across r²SCAN+rVV10's least direct gap, at Γ, is forbidden or nearly so: its Kane energy 2|p|²/m is under 0.01 eV. The first transition at that point whose mean Kane energy is 1 eV or more lies 0.50 eV higher.", "Some polarisation reaches 1 per μm at 3.53 eV, and at 3.66 eV all of them do, a spread of 0.13 eV. The first polarisation lies along b and the last nearly perpendicular to the ab plane, 90° apart.", "Up to 10 eV, the mean ε₂, smoothed by 0.1 eV, has peaks of 4.5 at 4.8 eV and 6.9 at 7.3 eV.", "Spin–orbit coupling, which is left out, narrows the least direct gap by 0.07 eV, and may move the onsets by as much."]}, "run_times": {"this_property": ["HSE06 single point with band energies (8 atoms, 48 k-points, bands at 5 k-points): 19 s on 16 vCPUs (Intel Xeon).", "r²SCAN+rVV10 single point with independent-particle optics, 2 runs (8 atoms, 72 k-points): 34 s (1 k-point for the optics, 36 empty bands) and 8.1 min (60 empty bands, k·p interpolation between the k-points) on 4 vCPUs (Intel Xeon).", "Together these used 40 vCPU-minutes."]}}